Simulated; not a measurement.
{"formula": "Ti12Al3Si", "space_group": "Pmmm", "property": "relaxed structure and formation energy", "method": {"name": "r²SCAN", "program": "dft", "known_error": "On alloys and other crystals with few anions or none in our tests, it missed measured formation enthalpies by 0.05 eV per atom and volumes by 1.5% on average. Its competing phases and elements may have used any of our builds. Put on one zero, their energies agreed within 0.13 meV per atom in nine of ten, but about one magnetic run in fifty ended in another state."}, "notes": ["A learned potential took the relaxation's first steps, and DFT finished it. No distortion of lower symmetry was looked for, except any that an order of spins or orbitals brings, so the crystal may be unstable against one.", "The hull is built from a list of measured and predicted phases of these elements, in the same method. Most of those were relaxed by a learned potential and then loosely by DFT, which in a few left the potential's cell as it was.", "In our tests the cohesive energies of 22 transition metals missed by 0.4 eV per atom on average, and a compound carries its elements' errors in proportion.", "The states at the Fermi level are averaged over about 0.1 eV.", "A label such as Ti1 counts that element's sites, in the structure's order.", "The formation energy is relative to ω-Ti (lower in r²SCAN than its usual form), fcc Al and diamond Si.", "Our list of phases has no other structure of this formula, so none was compared.", "r²SCAN can give a metal moments that are too large, or that the real one lacks, and can choose the wrong order."], "caution": "Some of these results are doubtful; see the notes after them.", "structure": {"cell": {"a": 5.115, "b": 5.088, "c": 10.151}, "sites": [["Ti", "2m", 0, 0.2494, 0], ["Ti", "2n", 0, 0.2529, 0.5], ["Ti", "2s", 0.5, 0, 0.1241], ["Ti", "2s", 0.5, 0, 0.3764], ["Ti", "4x", 0.2527, 0.5, 0.2552], ["Al", "1f", 0.5, 0.5, 0], ["Al", "2q", 0, 0, 0.2513], ["Si", "1h", 0.5, 0.5, 0.5]], "relaxed_in": "r²SCAN", "before_relaxation": {"source": "a calculated one from the Alexandria database", "space_group": "Pmmm", "cell": {"a": 5.078, "b": 5.081, "c": 10.154}, "sites": [["Ti", "2m", 0, 0.2489, 0], ["Ti", "2n", 0, 0.2528, 0.5], ["Ti", "2s", 0.5, 0, 0.1263], ["Ti", "2s", 0.5, 0, 0.3773], ["Ti", "4x", 0.2512, 0.5, 0.255], ["Al", "1f", 0.5, 0.5, 0], ["Al", "2q", 0, 0, 0.2516], ["Si", "1h", 0.5, 0.5, 0.5]]}}, "values": {"formation_energy_eV_per_atom": -0.284, "energy_above_hull_meV_per_atom": 72, "cohesive_energy_eV_per_atom": 4.76, "band_gap_eV": 0.0, "states_at_fermi_level_per_eV_per_atom": 1.02, "unenhanced_sommerfeld_coefficient_mJ_per_K2_per_mol_of_atoms": 2.4, "density_g_per_cm3": 4.3, "volume_Å3_per_atom": 16.51, "magnetic_order": "ferrimagnetic", "kind_of_order_is_decided_in_this_method": false, "net_moment_μB_per_formula_unit": 1.05, "dimensions_of_bonding": 3, "is_polar": false, "nearest_neighbours_Å": {"Ti–Ti": 2.51, "Ti–Si": 2.79, "Ti–Al": 2.83}, "neighbours": {"Ti1 and Ti3": "10 Ti (2 at 2.52 to 2.56 and 8 at 3.12 to 3.16 Å) and 4 Al at 2.84 to 2.86 Å", "Ti2 and Ti4": "10 Ti (2 at 2.51 to 2.57 and 8 at 3.07 to 3.13 Å), 2 Al at 2.83 to 2.86 Å and 2 Si at 2.84 to 2.85 Å", "Ti5": "10 Ti (2 at 2.53 to 2.59 and 8 at 3.07 to 3.16 Å), 1 Si at 2.79 Å and 3 Al (2 at 2.85 and 1 at 2.88 Å)", "Al1 and Al2": "12 Ti at 2.83 to 2.88 Å [icosahedron]", "Si": "12 Ti (4 at 2.79, 4 at 2.84 and 4 at 2.85 Å) [icosahedron]"}, "lowest_mixture_of_other_formulas": [{"formula": "Ti3Al", "space_group": "P6_3/mmc", "share_of_atoms": 0.75, "formation_energy_eV_per_atom": -0.296, "structure_is_from": "the Materials Project"}, {"formula": "Ti2Si", "space_group": "I4/mcm", "share_of_atoms": 0.188, "formation_energy_eV_per_atom": -0.714, "structure_is_by_analogy": true}, {"formula": "Ti", "share_of_atoms": 0.062}], "energy_above_that_mixture_meV_per_atom": 72}, "notes_on_the_results": {"notes": ["The magnetic order is undecided, since the lowest states are too close to rank with confidence.", "In its magnetic order, a distortion shifts atoms by up to 0.01 Å, which is averaged out in the structure that is given."]}, "run_times": {"relaxation_and_ground_state": ["The learned potential PET-MAD, first guess at the structure, which DFT may not use (16 atoms): 14 s on 4 vCPUs (AMD EPYC).", "r²SCAN single point, 2 runs (16 atoms): 14 s (144 k-points, light settings) and 18 s (48 k-points, spin-polarised) on 4 vCPUs (AMD EPYC).", "r²SCAN single point, 57 runs (spin-polarised): from 7 s (16 atoms, 150 k-points, light settings) to 96 s (32 atoms, 72 k-points, light settings) on 16 vCPUs, summing to 29 min.", "r²SCAN relaxation, 8 runs (spin-polarised): from 24 s (16 atoms, 144 k-points, 6 steps) to 2.6 min (32 atoms, 72 k-points, 10 steps) on 16 vCPUs (AMD EPYC), summing to 8.0 min.", "r²SCAN single point, 6 runs (spin-polarised, light settings): from 27 s (16 atoms, 150 k-points) to 4.0 min (16 atoms, 144 k-points) on 16 vCPUs, summing to 15 min.", "r²SCAN single point with band energies (32 atoms, 192 k-points, bands at 91 k-points, spin-polarised): 1.9 min on 16 vCPUs (AMD EPYC).", "Together these used 14 vCPU-hours."]}}